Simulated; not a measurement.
{"formula": "AuInS2", "space_group": "P6_3/mmc", "property": "Seebeck coefficient against doping and temperature", "of": {"carriers": "holes"}, "method": {"name": "Boltzmann equation at a constant relaxation time, on r²SCAN's bands with spin–orbit coupling", "program": "The DFT code and BoltzTraP2 26.3.1", "known_error": "In our only tests with gaps over 1 eV in r²SCAN, on three oxides and TiCoSb, whose gaps reach 2.2 eV, it fell short of all 14 measured coefficients, typically by a third. Our checks add no k-points between the lines that a note describes, so a value can occasionally be off by several times what they show, above all where many bands cross near an edge, as in a supercell."}, "notes": ["Each mass is that of one parabolic band with as many holes and the same conductivity or Seebeck coefficient.", "The values without an axis are for grains of all orientations side by side.", "While one sign of carrier conducts, the coefficient depends on how the relaxation time changes with energy, and not on its length. The second set of values has scattering in proportion to the density of states, which in doped crystals missed measurements by more, nearly always falling short, and sometimes had the wrong sign.", "Doping only moves the Fermi level in the static crystal's bands, which is crude at 10²¹ per cm³. Phonon drag and polarons are left out, and whether the crystal can be so doped or so heated isn't calculated.", "The remaining notes are on the crystal's structure and ground state.", "The gap in r²SCAN is typically 20 to 30% too narrow, by our tests."], "caution": "Some of these results are doubtful; see the notes after them.", "structure": {"cell": {"a": 3.882, "c": 14.609}, "sites": [["Au", "2c", "1/3", "2/3", 0.25], ["In", "2a", 0, 0, 0], ["S", "4f", "1/3", "2/3", 0.0937]], "relaxed_in": "r²SCAN", "starting_structure": "a calculated one, made by putting other elements into a structure from the Materials Project or the Crystallography Open Database and relaxing it with the learned potential PET-OMat"}, "values": {"net_doping_per_cm3": [1e+18, 1e+19, 1e+20, 1e+21], "seebeck_coefficient_microvolt_per_K": {"300 K": [664, 466, 269, 89], "600 K": [732, 534, 336, 143], "900 K": [758, 570, 372, 176]}, "seebeck_coefficient_with_scattering_by_density_of_states_microvolt_per_K": {"300 K": [644, 446, 249, 70], "600 K": [710, 511, 314, 123], "900 K": [477, 545, 350, 156]}, "seebeck_coefficient_by_axis_microvolt_per_K": {"a": {"300 K": [665, 467, 270, 87], "600 K": [729, 531, 332, 138], "900 K": [752, 565, 367, 171]}, "c": {"300 K": [663, 465, 268, 91], "600 K": [735, 536, 339, 148], "900 K": [764, 575, 377, 182]}}, "conductivity_over_relaxation_time_1e18_per_ohm_m_s": {"300 K": [0.042, 0.42, 4.2, 40], "600 K": [0.04, 0.4, 3.9, 37], "900 K": [0.037, 0.37, 3.6, 35]}, "conductivity_over_relaxation_time_by_axis_1e18_per_ohm_m_s": {"a": {"300 K": [0.031, 0.31, 3.1, 30], "600 K": [0.029, 0.29, 2.9, 27], "900 K": [0.026, 0.26, 2.6, 24]}, "c": {"300 K": [0.065, 0.65, 6.5, 62], "600 K": [0.061, 0.61, 6.1, 59], "900 K": [0.058, 0.58, 5.8, 55]}}, "undoped_seebeck_coefficient_microvolt_per_K": {"900 K": -318}, "undoped_seebeck_coefficient_with_scattering_by_density_of_states_microvolt_per_K": {"900 K": -657}, "undoped_seebeck_coefficient_by_axis_microvolt_per_K": {"a": {"900 K": -363}, "c": {"900 K": -269}}, "undoped_conductivity_over_relaxation_time_1e18_per_ohm_m_s": {"900 K": 0.0064}, "undoped_conductivity_over_relaxation_time_by_axis_1e18_per_ohm_m_s": {"a": {"900 K": 0.005}, "c": {"900 K": 0.0092}}, "undoped_carriers_of_each_sign_per_cm3": {"900 K": 4.6e+16}, "fermi_level_below_the_valence_band_top_eV": {"300 K": [-0.14, -0.08, -0.02, 0.08], "600 K": [-0.33, -0.21, -0.09, 0.07], "900 K": [-0.53, -0.36, -0.17, 0.03]}, "conductivity_mass_in_electron_masses": {"300 K": [0.67, 0.67, 0.67, 0.7], "600 K": [0.71, 0.71, 0.71, 0.75], "900 K": [0.77, 0.77, 0.78, 0.82]}, "seebeck_mass_in_electron_masses": {"300 K": [3.8, 3.7, 3.7, 3.1], "600 K": [3.2, 3.2, 3.1, 2.9], "900 K": [2.8, 2.8, 2.8, 2.6]}, "highest_power_factor_over_relaxation_time_1e10_W_per_m_K2_s": {"300 K": 40, "600 K": 79, "900 K": 110}, "doping_at_that_power_factor_per_cm3": {"300 K": 4e+20, "600 K": 7e+20, "900 K": 1e+21}, "seebeck_coefficient_at_that_power_factor_microvolt_per_K": {"300 K": 162, "600 K": 171, "900 K": 176}, "gap_of_these_bands_eV": 1.26}, "ground_state": {"method": "r²SCAN", "program": "dft", "energy_above_hull_meV_per_atom": 0, "magnetic_order": "none"}, "notes_on_the_results": {"notes": ["The undoped crystal's own electrons and holes change the coefficient by 10 μV/K or more up to 10¹⁸ per cm³ at 900 K, and the second set's often at heavier doping and lower temperature too. Those values hang on the gap, and on giving electrons and holes the same relaxation time. r²SCAN usually makes a gap too narrow. HSE06 gives these bands a gap of 1.82 eV.", "The bands have a gap of 1.26 eV, against a gap of 1.26 eV without spin–orbit coupling.", "The sums count the calculated bands' states within 1.2 eV of the band edges, with BoltzTraP2's limit on the Fermi function's argument (fd._FD_XMAX) set to 60. For the second set, our script finds the mean squared velocity at each energy in bins of 0.005 meV, on up to eight randomly shifted k-meshes.", "BoltzTraP2 interpolated the bands from 455 k-points that symmetry leaves distinct, and misses further points near the edges by about 1 meV. The crystal's lattice planes lie up to 14.6 Å apart, so each k-point near a band edge was put on a line of 12 across the zone, at right angles to those planes. As a check, the sums were repeated with lines of half as many, and with a Fourier series that is smoother from one line to the next, each time with other random shifts. That changes the given tables of Seebeck coefficients and conductivities by 2% or less, with a coefficient's size taken as at least 86 μV/K and at most 500.", "The undoped values hang on the gap, and the coefficient above all on the assumption that electrons and holes have the same relaxation time. At 900 K they hold only for a perfect crystal, since a real one's defects can outnumber so few carriers. At 300 and 600 K so few carriers cross the gap that they aren't given.", "The highest power factor is sought among the dopings of 10¹⁷ to 10²¹ per cm³ that give the coefficient the carriers' own sign, and leave the Fermi level within 0.5 eV of the gap. At 900 K it is still rising at one of those limits."]}, "run_times": {"this_property": ["r²SCAN+SOC single point with band energies, 3 runs (8 atoms, 72 k-points): from 7 s (bands at 28 k-points) to 15 s (bands at 119 k-points) on 16 vCPUs, summing to 29 s.", "r²SCAN+SOC single point with band energies, 2 runs (8 atoms, 72 k-points): 91 s (bands at 139 k-points) and 2.5 min (bands at 140 k-points) on 4 vCPUs (Intel Xeon).", "BoltzTraP2, band interpolation and Boltzmann transport, 3 runs (8 atoms, 7 bands): from 13 s to 16 s (both of those: 455 irreducible k-points) on 4 vCPUs (AMD EPYC), summing to 43 s.", "Together these used 27 vCPU-minutes."]}}